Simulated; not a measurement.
{"formula": "Ca5InAl2", "space_group": "I4/mcm", "property": "surface energy and work function", "of": {"face": "(1 0 1)", "terminations": ["Ca, with In at 0.50 Å beneath it as cut", "Al, with Ca at 0.54 Å and Ca at 0.79 Å beneath it as cut"]}, "method": {"name": "r²SCAN on a slab", "program": "dft", "known_error": "In our r²SCAN tests on four faces of Fe and Ni, work functions were 0.25 to 1.0 eV too low, and Fe's mean surface energy matched measurement; other magnets' are untested."}, "notes": ["The slab was started in the crystal's magnetic order, and no other was tried at the face.", "The surface stress is rough: in our test on one face of a metal, it went from 0.8 to 1.9 N/m with the mesh and the thickness.", "The slab's two sides differ, so its energy and stress are their means, and any pair of numbers is in the order of the terminations.", "The slab is bare and stoichiometric. A learned potential (PET-OMat) chose its cut and starting positions, from which r²SCAN relaxed it, with its middle held. A reconstruction may have been missed, and no other thickness was tried."], "caution": "The crystal's structure or ground state is in some doubt; see the notes after the results.", "structure": {"cell": {"a": 8.205, "c": 15.074}, "sites": [["Ca", "4c", 0, 0, 0], ["Ca", "16l", 0.177, 0.677, 0.1427], ["In", "4a", 0, 0, 0.25], ["Al", "8h", 0.3902, 0.8902, 0]], "relaxed_in": "r²SCAN", "starting_structure": "a calculated one from the Alexandria database", "slab": {"atoms": 32, "thickness_A": 14.4, "surface_cell": {"a": 8.2, "b": 9.51, "gamma": 115.6}}}, "values": {"mean_surface_energy_J_per_m2": 0.75, "work_function_eV": [2.93, 3.26], "mean_tensile_surface_stress_averaged_over_directions_N_per_m": 0.0, "outer_atoms_move_out_from_slab_middle_A": [{"Ca": -0.18}, {"Al": -0.19}]}, "ground_state": {"method": "r²SCAN", "program": "dft", "energy_above_hull_meV_per_atom": 25, "magnetic_order": "ferromagnetic", "kind_of_order_is_decided_in_this_method": false}, "notes_on_the_results": {"notes": ["The cut breaks 9.9 Ca–Al (3.24 to 3.33 Å), 8.5 Ca–Ca (3.65 to 4.11 Å) and 7.1 Ca–In (3.43 to 3.77 Å) bonds per nm², for the two new faces together.", "Another cut of this face gives 0.77 J/m², as the mean of its two sides.", "Another cut of this face gives 0.82 J/m².", "The remaining notes are on the crystal's structure and ground state.", "The magnetic order is undecided, since no order with opposed spins was tried. DFT often gives a metal weak moments that the real one lacks, so this one's may not be real."]}, "run_times": {"this_property": ["The learned potential PET-OMat, first guess at the structure, which DFT may not use (16 atoms): 8 s on 4 vCPUs (AMD EPYC).", "The learned potential PET-OMat, screening and relaxations of candidate slabs, 3 runs (at most 96 atoms): from 67 s (1 face) to 7.9 min (14 faces) on 16 vCPUs (AMD EPYC), summing to 10 min.", "r²SCAN relaxation in a fixed cell, 7 runs (spin-polarised, cell with vacuum): from 56 s (32 atoms, 25 k-points, 5 steps) to 27 min (64 atoms, 12 k-points, 5 steps) on 16 vCPUs, summing to 71 min.", "r²SCAN single point, 12 runs (spin-polarised): from 1.9 min (16 atoms, 432 k-points) to 31 min (64 atoms, 24 k-points, cell with vacuum) on 16 vCPUs, summing to 1.9 h.", "Together these used 52 vCPU-hours.", "These runs were for 7 cuts of its faces together."]}}